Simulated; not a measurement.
{"formula": "SrAg6Si2", "space_group": "P4/mmm", "property": "electric field gradients and quadrupole couplings", "method": {"name": "r²SCAN", "program": "dft", "known_error": "In our tests on 74 crystals, 83 quadrupole couplings of various elements lay typically 10% from the measured ones, and within 25% four times in five, though small ones can be far off."}, "notes": ["The gradients are for atoms at rest. Vzz is the tensor's principal value of largest size. A coupling is the size of eQVzz/h, for the isotope's tabulated quadrupole moment Q (Stone, IAEA, INDC(NDS)-0833, 2021). A site's number counts its element's sites in the structure's order."], "caution": "Some of these results are doubtful; see the notes after them.", "structure": {"cell": {"a": 4.434, "c": 8.688}, "sites": [["Sr", "1a", 0, 0, 0], ["Ag", "1b", 0, 0, 0.5], ["Ag", "1d", 0.5, 0.5, 0.5], ["Ag", "4i", 0, 0.5, 0.29], ["Si", "2h", 0.5, 0.5, 0.1367]], "relaxed_in": "r²SCAN", "starting_structure": "a calculated one from the Alexandria database"}, "values": {"sites": {"Sr": {"Vzz_1e21_V_per_m2": 0.59, "asymmetry": 0.0, "Vzz_axis": "along c", "isotope": "87Sr", "quadrupole_coupling_size_MHz": 4.37, "highest_NQR_line_MHz": 0.728}, "Ag1": {"Vzz_1e21_V_per_m2": 3.77, "asymmetry": 0.0}, "Ag2": {"Vzz_1e21_V_per_m2": 3.12, "asymmetry": 0.0}, "Ag3": {"Vzz_1e21_V_per_m2": 5.49, "asymmetry": 0.84}, "Si": {"Vzz_1e21_V_per_m2": 1.76, "asymmetry": 0.0}}}, "ground_state": {"method": "r²SCAN", "program": "dft", "energy_above_hull_meV_per_atom": 26, "magnetic_order": "none"}, "notes_on_the_results": {"notes": ["At Ag1, Ag2, Ag3 and Si, a coarser mesh of k-points may change the gradient by up to a quarter, or by 0.04 × 10²¹ V/m² where it is small.", "Where the asymmetry is near 1, Vzz's sign and axis say little."]}, "run_times": {"this_property": ["r²SCAN single point with electric field gradients (9 atoms, 2,366 k-points): 16 s on 16 vCPUs (AMD EPYC).", "r²SCAN single point with electric field gradients (9 atoms, 1,000 k-points): 22 s on 4 vCPUs (AMD EPYC).", "Together these used 5.7 vCPU-minutes."]}}